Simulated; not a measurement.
{"formula": "Ni12InSn3", "space_group": "P4/mmm", "property": "plasma frequency and Fermi velocity", "method": {"name": "r²SCAN", "program": "The DFT code and BoltzTraP2 26.3.1", "known_error": "In our tests on 28 metals, its plasma frequencies missed the measured ones by 13% in the median and were mostly too high, most of all in the magnets Fe and FeSn, at 1.7 and 2.6 times the measured."}, "notes": ["BoltzTraP2 interpolated the bands from 670 irreducible k-points. The sums over the Fermi surface are at 300 K, without spin–orbit coupling. The plasma frequency is Drude's, unscreened. All electrons are taken to have one mean free path λ, which isn't calculated. Correlations that make electrons heavier are left out.", "These are the figures of the magnetic order that is given, and can change much with that order."], "caution": "The crystal's structure or ground state is in some doubt; see the notes after the results.", "structure": {"cell": {"a": 3.691, "c": 14.758}, "sites": [["Ni", "1a", 0, 0, 0], ["Ni", "1b", 0, 0, 0.5], ["Ni", "2g", 0, 0, 0.251], ["Ni", "4i", 0, 0.5, 0.1258], ["Ni", "4i", 0, 0.5, 0.3751], ["In", "1c", 0.5, 0.5, 0], ["Sn", "1d", 0.5, 0.5, 0.5], ["Sn", "2h", 0.5, 0.5, 0.2499]], "relaxed_in": "r²SCAN", "starting_structure": "a calculated one from the Alexandria database"}, "values": {"plasma_frequency_eV": 2.11, "rms_fermi_velocity_1e5_m_per_s": 1.84, "resistivity_times_mean_free_path_1e-16_ohm_m2": 25.6, "lowest_plasma_frequency_eV": 1.77, "highest_plasma_frequency_eV": 2.27, "resistivity_times_mean_free_path_along_best_axis_1e-16_ohm_m2": 22.0, "resistivity_times_mean_free_path_along_worst_axis_1e-16_ohm_m2": 38.0, "spin_polarisation_of_current_percent": 28}, "ground_state": {"method": "r²SCAN", "program": "dft", "energy_above_hull_meV_per_atom": 23, "magnetic_order": "ferromagnetic", "kind_of_order_is_decided_in_this_method": false}, "notes_on_the_results": {"notes": ["The plasma frequency is 2.27 eV in the ab plane and 1.77 along c, with a root mean square of 2.11.", "The resistivity times λ is 22.0 × 10⁻¹⁶ Ω m² in the ab plane and 38.0 along c, with a harmonic mean of 25.6.", "The mean plasma frequency is 1.69 eV for the majority spin and 1.27 eV for the minority spin, which add in squares. In these sums the two spins have 0.10 and 0.54 states per eV and atom, with root-mean-square velocities of 3.73 and 1.20 × 10⁵ m/s. With one relaxation time, the current's spin polarisation is 28%, in favour of the majority spin.", "The remaining notes are on the crystal's structure and ground state.", "The magnetic order is undecided, since the lowest states are too close to rank with confidence. DFT often gives a metal weak moments that the real one lacks, so this one's may not be real."]}, "run_times": {"this_property": ["r²SCAN single point with band energies, 12 runs (16 atoms, 1,296 k-points, spin-polarised): from 42 s (bands at 224 k-points) to 2.7 min (bands at 160 k-points) on 16 vCPUs, summing to 19 min.", "BoltzTraP2, band interpolation and Boltzmann transport, 4 runs (16 atoms, 32 bands): from 5 s (56 irreducible k-points) to 10 s (670 irreducible k-points) on 4 vCPUs (AMD EPYC), summing to 26 s.", "Together these used 5.0 vCPU-hours."]}}